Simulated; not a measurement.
{"formula": "BaAuIn", "space_group": "P-6m2", "property": "orbital make-up of the electronic states", "method": {"name": "r²SCAN, with Löwdin's projections of the states", "program": "our DFT code", "known_error": "In our tests on 61 crystals, our DFT code and VASP agreed within 0.05 eV on a centre and 1 point on a share nine times in ten, but another choice of orbitals often changes a share by 10 to 60% of itself, and typically moves a centre by 0.1 eV, or by 0.3 for an early metal's d and 0.7 for a metal's p."}, "notes": ["Our DFT code projects the states on free atoms' orbitals, made orthogonal by Löwdin's method, and our own script averages over energy, so counts and shares are approximate.", "A shell's centre is the mean energy of the middle 80% of its filled states, over all its element's atoms, and its marks are the means around their 10% and 90% points. Its count includes its share of the bonds, so a formally empty shell has one too.", "Energies are from the Fermi level, and states are counted down to −12 eV, or −17 for Ba 5p, In 5s and In 5p. A shell may have gaps between its marks, so its centre is a mean and needn't be a level. Weight in a distant band can pull a mark far out, and the centre too.", "Densities of states are of both spins, and are converged to about 5%, except beside narrow peaks and in dips. Those at the Fermi level are averaged over about 0.1 eV, so beside a steep edge they take in its tail.", "The rest of the states lies in shells that aren't named, such as most elements' outer s, or in no orbital, as between the atoms. Most metals' empty p shells aren't projected on, so their neighbours' counts and shares take in part of that weight.", "The empty d shell of Ba is projected on for the shares, and not for the counts.", "The d shell of Ba is wide enough to take in part of the neighbours' states, so its weight at the Fermi level can be too high.", "These states are calculated without spin–orbit coupling, which would split Au 5d, Ba 5p and In 5p."], "caution": "The crystal's structure or ground state is in some doubt; see the notes after the results.", "structure": {"cell": {"a": 4.894, "c": 4.517}, "sites": [["Ba", "1a", 0, 0, 0], ["Au", "1d", "1/3", "2/3", 0.5], ["In", "1f", "2/3", "1/3", 0.5]], "relaxed_in": "r²SCAN", "starting_structure": "a calculated one from the Alexandria database"}, "values": {"filled_shells": {"Ba 5p": {"electrons_per_atom": 6.0, "centre_eV": -13.84, "lower_mark_eV": -14.0, "upper_mark_eV": -13.6}, "Au 5d": {"electrons_per_atom": 9.7, "centre_eV": -4.46, "lower_mark_eV": -5.0, "upper_mark_eV": -3.9}, "In 5s": {"electrons_per_atom": 1.6, "centre_eV": -5.31, "lower_mark_eV": -6.9, "upper_mark_eV": -1.9}, "In 5p": {"electrons_per_atom": 2.6, "centre_eV": -1.82, "lower_mark_eV": -6.1, "upper_mark_eV": -0.2}}, "states_at_the_fermi_level_per_eV_per_atom": 0.61, "mean_states_per_eV_per_atom_in_ranges_from_the_fermi_level": {"−1.5 to 0 eV": 0.5, "−0.3 to 0 eV": 0.65, "0 to 0.3 eV": 0.6, "0 to 1.5 eV": 0.64}, "shares_at_the_fermi_level_percent": {"In 5p": 58, "Ba 5d": 27, "Au 5d": 4, "In 5s": 3, "the rest": 9}, "states_at_the_fermi_level_per_eV_per_atom_of_its_element": {"Ba 5d": 0.49, "Au 5d": 0.08, "In 5s": 0.049, "In 5p": 1.05}}, "ground_state": {"method": "r²SCAN", "program": "our DFT code", "energy_above_hull_meV_per_atom": 42, "magnetic_order": "none"}, "notes_on_the_results": {"notes": ["Within 1.5 eV of the Fermi level the density of states, per eV and atom and averaged over about 0.1 eV, is highest (0.85) at −0.60 eV. Within 1.5 eV of the Fermi level it is lowest (0.19) at −1.40 eV.", "The remaining notes are on the crystal's structure and ground state.", "Another structure of this formula, one built by analogy with a form of SrAuIn, in space group Pnma, lies 22 meV per atom below the crystal."]}, "run_times": {"this_property": ["Our DFT code, r²SCAN single point with density of states, 2 runs (3 atoms, 648 k-points, 3,840-point k-mesh for the density of states): 31 s each on 4 vCPUs (Intel Xeon).", "Of these, the runs added for the analysis of the shells (methods run: r²SCAN) used 2.1 vCPU-minutes.", "Of these, the runs added for the analysis of the Fermi level (methods run: r²SCAN) used 2.1 vCPU-minutes.", "A calculation may also rest on runs that weren't added for it."]}}